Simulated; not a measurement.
{"formula": "CrTe", "space_group": "P6_3/mmc", "property": "band gap", "method": {"name": "HSE06, without phonons or spin–orbit coupling", "program": "dft", "known_error": "In our tests HSE06 and r²SCAN disagreed on which magnets are half-metals, as on Co₂MnSi and Co₂FeSi, and we have no test of one spin's gap against measurement."}, "notes": ["HSE06 exaggerates a metal's splitting of the spins, and can make a half-metal of one that really has no such gap, or no moments.", "The calculation keeps the crystal's symmetry, so it could miss a gap that needs orbitals or charges to order, or atoms to pair.", "The remaining notes are on the crystal's structure and ground state.", "r²SCAN can give a metal moments that are too large, or that the real one lacks, and can choose the wrong order.", "r²SCAN's large moments on Cr made several metals' volumes over 5% too large in our tests.", "r²SCAN puts the magnetic metals Cr, Fe and Co too low in energy beside many of their compounds, so this crystal's energy above the hull may be too high."], "caution": "The crystal's structure or ground state is in some doubt; see the notes after the results.", "values": {"band_gap_eV": 0.0, "gap_of_one_spin_eV": 1.62}, "measured": ["Measured: band gap 0 eV (B8_1 (NiAs type), metallic, no gap)."], "structure": {"cell": {"a": 4.127, "c": 6.439}, "sites": [["Cr", "2a", 0, 0, 0], ["Te", "2c", "1/3", "2/3", 0.25]], "relaxed_in": "r²SCAN", "starting_structure": "a calculated one from the Open Quantum Materials Database"}, "ground_state": {"method": "r²SCAN", "program": "dft", "energy_above_hull_meV_per_atom": 30, "band_gap_eV": 0.0, "band_gap_with_spin_orbit_eV": 0.0, "magnetic_order": "ferromagnetic"}, "notes_on_the_results": {"notes": ["It is a half-metal in HSE06: the minority spin has a gap of 1.62 eV, with the Fermi level about 0.8 eV above the gap's lower edge.", "In r²SCAN it is a half-metal too.", "The remaining notes are on the crystal's structure and ground state.", "The Cr ions lie on a symmetry axis and, by a rough count from the net moment, may have their d level partly filled, and no run started from a Jahn–Teller distortion that alternates from ion to ion. So r²SCAN could have missed a gap that needs such a distortion, or an order of the orbitals or charges."]}, "run_times": {"this_property": ["HSE06 single point with band energies, 2 runs (4 atoms, 245 k-points, bands at 13 k-points, spin-polarised): 21 to 77 s each on 16 vCPUs.", "PBEsol+U single point, 6 runs (4 atoms, 48 k-points, spin-polarised): 5 to 10 s each on 4 vCPUs (Intel Xeon), summing to 42 s.", "PBEsol+U search for the lowest filling of the orbitals (4 atoms, 48 k-points, spin-polarised, light settings): 3 s on 4 vCPUs (Intel Xeon).", "Together these used 29 vCPU-minutes."]}}